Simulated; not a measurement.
{"formula": "SrFe2C2", "space_group": "I4/mmm", "property": "relaxed structure and formation energy", "method": {"name": "r²SCAN", "program": "dft", "known_error": "On magnetic metals in our tests, it missed measured formation enthalpies by 0.08 eV per atom and volumes by 2% on average. Its competing phases and elements may have used one too. Put on one zero, their energies agreed within 0.13 meV per atom in nine of ten, but about one magnetic run in fifty ended in another state."}, "notes": ["A learned potential took the relaxation's first steps, and DFT finished it. No distortion of lower symmetry was looked for, except any that an order of spins or orbitals brings, so the crystal may be unstable against one.", "The hull is built from a list of measured and predicted phases of these elements, in the same method. Most of those were relaxed by a learned potential and then loosely by DFT, which in a few left the potential's cell as it was.", "In our tests the cohesive energies of 22 transition metals missed by 0.4 eV per atom on average, and a compound carries its elements' errors in proportion.", "The states at the Fermi level are averaged over about 0.1 eV.", "Our list of phases has no other structure of this formula, so none was compared.", "r²SCAN puts the magnetic metals Cr, Fe and Co too low in energy beside many of their compounds, so one that has been made can seem unstable, most of all where that element is among its competing phases. In our tests, the formation energies of CoSb, Co₂P, Zr₂Co, HfCo₂, FeGe, FeSi and Cr₃Si lay about 0.1 to 0.2 eV per atom above measured ones, but those of Pt's alloys with Cr or Fe (CrPt₃, FePt, FePt₃ and Fe₃Pt) lay about as far below.", "r²SCAN can give a metal moments that are too large, or that the real one lacks, and can choose the wrong order."], "structure": {"cell": {"a": 3.527, "c": 10.436}, "sites": [["Sr", "2a", 0, 0, 0], ["Fe", "4d", 0, 0.5, 0.25], ["C", "4e", 0, 0, 0.323]], "relaxed_in": "r²SCAN", "before_relaxation": {"source": "a calculated one, made by putting other elements into a structure from the Materials Project or the Crystallography Open Database and relaxing it with the learned potential PET-OMat", "space_group": "I4/mmm", "cell": {"a": 3.514, "c": 10.442}, "sites": [["Sr", "2a", 0, 0, 0], ["Fe", "4d", 0, 0.5, 0.25], ["C", "4e", 0, 0, 0.3227]]}}, "values": {"formation_energy_eV_per_atom": 0.053, "energy_above_hull_meV_per_atom": 142, "cohesive_energy_eV_per_atom": 5.22, "band_gap_eV": 0.0, "states_at_fermi_level_per_eV_per_atom": 0.22, "unenhanced_sommerfeld_coefficient_mJ_per_K2_per_mol_of_atoms": 0.52, "density_g_per_cm3": 5.71, "volume_Å3_per_atom": 12.98, "magnetic_order": "antiferromagnetic", "kind_of_order_is_decided_in_this_method": true, "net_moment_μB_per_formula_unit": 0.0, "dimensions_of_bonding": 3, "is_polar": false, "nearest_neighbours_Å": {"Fe–C": 1.92, "Sr–C": 3.1}, "neighbours": {"Sr": "8 C at 3.10 Å and 8 Fe at 3.15 Å [2 more C at 3.37 Å]", "Fe": "4 C at 1.92 Å, 4 Fe at 2.49 Å and 4 Sr at 3.15 Å", "C": "4 Fe at 1.92 Å and 4 Sr at 3.10 Å"}, "shortest_distances_of_other_pairs_Å": {"Sr–Sr": 3.53}, "lowest_mixture_of_other_formulas": [{"formula": "Sr2C3", "space_group": "C2/m", "share_of_atoms": 0.444, "formation_energy_eV_per_atom": -0.172, "structure_is_from": "our own calculations"}, {"formula": "Fe", "share_of_atoms": 0.4}, {"formula": "SrC6", "space_group": "P6_3/mmc", "share_of_atoms": 0.156, "formation_energy_eV_per_atom": -0.081, "structure_is_from": "the Materials Project"}], "energy_above_that_mixture_meV_per_atom": 142}, "notes_on_the_results": {"notes": ["Through its 8 C, Sr shares faces with 4 Sr, edges with 4 Sr and 8 Fe, and corners with 16 Fe. Through its 4 C, Fe shares edges with 4 Sr and 4 Fe, and corners with 8 Sr and 4 Fe (Fe–C–Fe 133°).", "The formation energy is relative to fcc Sr (ferromagnetic in r²SCAN, unlike the real metal; the moments lower that metal by about 8 meV per Sr atom), ferromagnetic bcc Fe and graphite.", "The relaxed crystal is itself among the listed phases, one from Alexandria.", "It has no gap, as the valence and conduction bands overlap, by at least 0.27 eV."]}, "run_times": {"relaxation_and_ground_state": ["r²SCAN single point, 19 runs: from 6 s (5 atoms, 784 k-points, light settings) to 25 s (5 atoms, 1,568 k-points, spin-polarised) on 4 vCPUs (AMD EPYC), summing to 4.2 min.", "r²SCAN single point, 6 runs (spin-polarised): from 9 s (10 atoms, 400 k-points, light settings) to 21 s (20 atoms, 392 k-points) on 16 vCPUs (AMD EPYC), summing to 72 s.", "r²SCAN relaxation, 7 runs (5 atoms, spin-polarised): from 17 s (576 k-points, 6 steps) to 24 s (512 k-points, 6 steps) on 4 vCPUs (AMD EPYC), summing to 2.3 min.", "r²SCAN relaxation, 2 runs (spin-polarised, 7 steps): 12 s (10 atoms, 288 k-points) and 21 s (20 atoms, 144 k-points) on 16 vCPUs (AMD EPYC).", "r²SCAN single point with band energies, 2 runs (5 atoms, 1,600 k-points, spin-polarised): 13 s (bands at 278 k-points) and 25 s (bands at 939 k-points) on 16 vCPUs (AMD EPYC).", "r²SCAN single point with band energies, 2 runs (5 atoms, 1,600 k-points, spin-polarised): 24 s (bands at 30 k-points) and 26 s (bands at 10 k-points) on 4 vCPUs (AMD EPYC).", "Together these used 67 vCPU-minutes."]}}